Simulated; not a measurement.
{"formula": "Mg2CoI6", "space_group": "P-31m", "property": "effective masses", "method": {"name": "r²SCAN+U+rVV10 without spin–orbit coupling or phonons, as the bare bands' conductivity masses, averaged over each edge's carriers at 300 K", "program": "The DFT code and BoltzTraP2 26.3.1"}, "notes": ["A carrier's mass is the harmonic mean over directions.", "The distance to the next band is the least at one k-point, among the states within 0.1 eV of the edge.", "Spin–orbit coupling on its heavy atoms can change the masses markedly.", "The moments are held in their order, which a real crystal may have lost at 300 K. Another order, even of nearly the same energy, can halve or double a heavy mass.", "Values are capped at 50 mₑ. A heavier mass is only rough, and the interpolation's noise can make it far too light.", "These masses can depend strongly on the U, and with the same U two codes differed by a quarter in one of our tests. Real carriers in such a crystal may hop as small polarons, which are left out.", "The remaining notes are on the crystal's structure and ground state.", "In our tests on five chlorides and bromides, the gap in r²SCAN with a U was up to 1.5 eV too narrow.", "With spin–orbit coupling a gap in r²SCAN+U+rVV10 is usually too narrow, so it needn't be nearer the real one than the gap without.", "r²SCAN+U+rVV10 can choose the wrong magnetic order, or give one to a crystal that really has none."], "caution": "Some of these results are doubtful; see the notes after them.", "structure": {"cell": {"a": 7.131, "c": 6.816}, "sites": [["Mg", "2c", "1/3", "2/3", 0], ["Co", "1a", 0, 0, 0], ["I", "6k", 0.3254, 0, 0.2397]], "relaxed_in": "r²SCAN+U+rVV10 (U = 2.3 eV on Co)", "starting_structure": "a calculated one from the Alexandria database"}, "values": {"electron_mass_mₑ": 7.8, "electron_masses_by_direction_mₑ": {"in the ab plane": 5.2, "along c": "over 50"}, "electron_density_of_states_mass_mₑ": 4.8, "effective_density_of_conduction_states_at_300_K_per_cm3": 2.6e+20, "distance_to_the_next_conduction_band_of_its_spin_eV": 0.3, "hole_mass_mₑ": 1.9, "hole_masses_by_direction_mₑ": {"in the ab plane": 1.9, "along c": 2.0}, "hole_density_of_states_mass_mₑ": 5.7, "effective_density_of_valence_states_at_300_K_per_cm3": 3.4e+20, "distance_to_the_next_valence_band_of_its_spin_eV": 0.0}, "ground_state": {"method": "r²SCAN+U+rVV10", "program": "dft", "energy_above_hull_meV_per_atom": 5, "magnetic_order": "antiferromagnetic"}, "notes_on_the_results": {"notes": ["Electrons: 5.24 mₑ in the ab plane and 620 along c, with a harmonic mean of 7.82. Their density-of-states mass, with all bands and valleys, is 4.75 mₑ. At the edge's own wavevector, the next band of its spin lies 0.50 eV higher. Among the states within 0.1 eV of the edge, that vertical distance falls to about 0.30 eV.", "The magnetic cell is twice as large as the crystal's primitive cell. That folds the bands, so the next band can be the same one, brought from another wavevector.", "The remaining notes are on the crystal's structure and ground state.", "The ground state's band edges weren't searched for again with spin–orbit coupling, so its gap with that may be too wide."], "on_the_method": {"known_error": "We have no test on magnets or on bands as narrow as its electrons', whose masses depend strongly on the functional and the U, and whose real carriers often hop as small polarons."}}, "run_times": {"this_property": ["r²SCAN+U+rVV10 single point with band energies, 7 runs (18 atoms, 75 k-points, spin-polarised): from 10 s (bands at 1 k-point) to 5.1 min (bands at 320 k-points) on 16 vCPUs (Intel Xeon), summing to 16 min.", "BoltzTraP2, band interpolation and Boltzmann transport (18 atoms, 24 bands, 488 irreducible k-points): 15 s on 4 vCPUs (Intel Xeon).", "Together these used 4.2 vCPU-hours."]}}